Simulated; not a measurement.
{"material": "amorphous Si₀.₇Sc₀.₃O₁.₈₅ on Si", "family": "amorphous insulators on silicon, germanium and other cubic channels", "design": {"channel": "Si", "host": "Si", "guest": "Sc", "share": 0.3, "nitrogen": 0}, "what": "one cell of amorphous Si₀.₇Sc₀.₃O₁.₈₅", "formula": "Sc12O74Si28", "method": "Quenched from the melt with the learned potential PET-MAD, which also gave the vibrations, and relaxed with its cell in r²SCAN (our DFT code). The gap with vibrations is from one snapshot, so its difference from the gap at rest is noisy. A gap is at Γ. It passes over one filled level for every 20 anions, and up to as many empty ones that are spread over fewer than ten atoms. The optical permittivity is from r²SCAN in VASP.", "check_against_measurements": {"summary": "This method failed its check, against internal photoemission from one group on 12 channels and photoemission from seven groups on silicon. Between channels, a change in the insulator's conduction edge over the channel's valence edge was 0.68 eV off (root mean square), where 0.5 was allowed and predicting no change gives 0.70. A change of insulator was 0.69 eV off for electrons, against 0.64, and 0.87 for holes, against 0.92. Without silica, both were about twice as far off as predicting no change. Against internal photoemission, the conduction edges of insulators other than silica lay 0.5 eV too low on silicon, on average, and 0.5 eV too high on germanium. Barriers for holes were 0.7 eV too high on average, and Al₂O₃'s and HfO₂'s on silicon 0.9 to 2.3 eV too high. Nine of the alloy channels weren't compared, SiGe among them. The channel's gap, which the barrier for electrons subtracts, is unchecked, as are the density, the permittivity and the bonds.", "properties": {}}, "caveats": ["By our own rule, a cell is partly crystallised if its cations' strongest Bragg peak is over half a perfect crystal's. Glassy ones have 0.15 to 0.4 of it, and some lie between.", "The hybrid's gaps of these glasses can miss those of real films by about 2 eV either way. Silica's is 9.9 eV against a measured 8.9 (Afanas'ev and Stesmans, 2000)."], "quench_ps": 13.8, "partly_crystallised": false, "density_g_cm3": 2.664, "optical_permittivity_zz": 2.67, "gap_ev": {"r2scan": 4.829, "hse06": 5.962, "dielectric_dependent_pbe0": 7.956, "dielectric_dependent_pbe0_with_vibrations": 7.29}, "cations": {"Sc": {"anions_around": 5.667, "median_bond_angstrom": 2.082}, "Si": {"anions_around": 4.0, "median_bond_angstrom": 1.623}}, "largest_force_left_ev_angstrom": 0.036, "structure_from_learned_potential": {"lattice_angstrom": [[11.621, 0.0, 0.0], [0.0, 11.621, 0.0], [0.0, 0.0, 11.621]], "sites_fractional": [["O", 0.5532, 0.8393, 0.6417], ["O", 0.6453, 0.0525, 0.3866], ["O", 0.7559, 0.9336, 0.9999], ["Si", 0.2263, 0.3996, 0.647], ["O", 0.4809, 0.3178, 0.0883], ["Si", 0.0615, 0.0587, 0.8559], ["Si", 0.9762, 0.9065, 0.4145], ["O", 0.8145, 0.6152, 0.3416], ["Si", 0.7232, 0.9446, 0.3586], ["O", 0.6157, 0.4341, 0.7958], ["O", 0.5392, 0.4141, 0.5767], ["O", 0.9885, 0.8042, 0.324], ["O", 0.7127, 0.1248, 0.8826], ["O", 0.4471, 0.1608, 0.5656], ["O", 0.6418, 0.0426, 0.6448], ["Si", 0.9518, 0.6557, 0.0446], ["Sc", 0.7891, 0.1243, 0.731], ["Si", 0.2669, 0.9768, 0.6897], ["O", 0.9994, 0.8431, 0.5424], ["Si", 0.3944, 0.205, 0.3024], ["O", 0.6216, 0.6684, 0.1765], ["Sc", 0.4812, 0.5597, 0.5214], ["Sc", 0.5252, 0.3959, 0.2388], ["Si", 0.8431, 0.5493, 0.6915], ["O", 0.2731, 0.5326, 0.935], ["O", 0.1722, 0.3966, 0.7828], ["O", 0.2996, 0.159, 0.3941], ["O", 0.9512, 0.4069, 0.5165], ["Si", 0.3859, 0.271, 0.0049], ["O", 0.5728, 0.0379, 0.056], ["O", 0.937, 0.9714, 0.1336], ["O", 0.0662, 0.694, 0.969], ["Sc", 0.4047, 0.7553, 0.7281], ["O", 0.1324, 0.0792, 0.1303], ["O", 0.1623, 0.4786, 0.5491], ["O", 0.2214, 0.5307, 0.1602], ["Si", 0.3023, 0.4396, 0.8344], ["O", 0.8656, 0.7615, 0.0744], ["Sc", 0.1206, 0.7901, 0.8322], ["O", 0.2497, 0.282, 0.0573], ["O", 0.9879, 0.6134, 0.1783], ["Sc", 0.6534, 0.6548, 0.3387], ["O", 0.5848, 0.945, 0.8458], ["O", 0.9397, 0.4769, 0.7524], ["O", 0.1371, 0.8527, 0.1511], ["Si", 0.3097, 0.5796, 0.0674], ["Si", 0.369, 0.8088, 0.0043], ["Sc", 0.026, 0.1624, 0.2971], ["Sc", 0.1897, 0.3774, 0.2188], ["O", 0.6563, 0.8298, 0.4211], ["O", 0.4069, 0.9709, 0.7191], ["O", 0.9457, 0.0674, 0.7874], ["Si", 0.658, 0.7886, 0.5589], ["O", 0.3607, 0.6678, 0.589], ["Si", 0.0708, 0.9542, 0.0943], ["Si", 0.9234, 0.553, 0.2897], ["O", 0.7769, 0.8264, 0.6192], ["O", 0.6673, 0.2516, 0.6561], ["O", 0.2084, 0.7259, 0.4078], ["O", 0.1369, 0.6442, 0.7459], ["O", 0.7667, 0.441, 0.6225], ["O", 0.6261, 0.6559, 0.5328], ["O", 0.39, 0.1353, 0.9765], ["O", 0.313, 0.8025, 0.8772], ["Si", 0.0669, 0.4354, 0.4503], ["Sc", 0.1245, 0.7267, 0.2653], ["O", 0.1812, 0.0264, 0.7873], ["O", 0.7594, 0.3112, 0.4381], ["O", 0.0627, 0.2772, 0.1507], ["O", 0.2967, 0.7164, 0.0812], ["O", 0.4462, 0.5519, 0.0898], ["Si", 0.6331, 0.3824, 0.6694], ["O", 0.5136, 0.6373, 0.7801], ["Sc", 0.6009, 0.1739, 0.4983], ["O", 0.0434, 0.5495, 0.3712], ["Si", 0.5548, 0.644, 0.0613], ["O", 0.6352, 0.5833, 0.966], ["O", 0.2331, 0.8427, 0.672], ["Si", 0.7983, 0.3188, 0.2967], ["O", 0.3437, 0.3315, 0.2648], ["O", 0.8441, 0.9529, 0.4243], ["O", 0.3416, 0.4648, 0.7], ["O", 0.7437, 0.6122, 0.7662], ["O", 0.1093, 0.3289, 0.3719], ["Si", 0.1319, 0.2012, 0.0577], ["O", 0.0879, 0.177, 0.9299], ["O", 0.07, 0.9505, 0.9516], ["Si", 0.9114, 0.7851, 0.6368], ["O", 0.8801, 0.2208, 0.6182], ["Si", 0.8412, 0.331, 0.5516], ["O", 0.2466, 0.0532, 0.5778], ["O", 0.7433, 0.9, 0.2266], ["O", 0.9656, 0.8097, 0.7598], ["O", 0.4996, 0.7589, 0.0041], ["O", 0.0487, 0.0217, 0.3842], ["Si", 0.8238, 0.8896, 0.1118], ["Si", 0.6582, 0.0164, 0.9463], ["Si", 0.3151, 0.1647, 0.5328], ["Sc", 0.052, 0.538, 0.8577], ["O", 0.5161, 0.2485, 0.3531], ["Sc", 0.1924, 0.7014, 0.5674], ["O", 0.6866, 0.357, 0.2286], ["O", 0.8663, 0.1989, 0.2805], ["O", 0.3811, 0.3396, 0.8831], ["O", 0.2494, 0.2771, 0.5905], ["O", 0.9003, 0.6456, 0.6082], ["O", 0.9181, 0.5446, 0.9728], ["Si", 0.4376, 0.0516, 0.0789], ["Si", 0.5503, 0.9664, 0.7125], ["O", 0.5223, 0.5369, 0.3562], ["O", 0.4049, 0.1076, 0.2026], ["Si", 0.6247, 0.5711, 0.8289], ["O", 0.3679, 0.9324, 0.0654], ["O", 0.8965, 0.418, 0.2731]]}, "structure_after_r2scan": {"lattice_angstrom": [[11.55, -0.151, 0.1], [-0.151, 11.891, -0.284], [0.1, -0.284, 11.4]], "sites_fractional": [["O", 0.5452, 0.8393, 0.6483], ["O", 0.6338, 0.0483, 0.3935], ["O", 0.7528, 0.9252, 0.0028], ["Si", 0.2217, 0.3956, 0.6447], ["O", 0.4795, 0.3271, 0.079], ["Si", 0.0526, 0.0438, 0.8487], ["Si", 0.9705, 0.9205, 0.42], ["O", 0.819, 0.6123, 0.3447], ["Si", 0.7155, 0.9452, 0.367], ["O", 0.6152, 0.4397, 0.8001], ["O", 0.548, 0.4065, 0.5736], ["O", 0.9876, 0.8176, 0.326], ["O", 0.7226, 0.1155, 0.89], ["O", 0.4369, 0.1691, 0.5705], ["O", 0.6365, 0.0427, 0.6511], ["Si", 0.952, 0.6577, 0.0475], ["Sc", 0.7872, 0.1227, 0.7294], ["Si", 0.2692, 0.968, 0.6831], ["O", 0.9897, 0.8614, 0.5475], ["Si", 0.3875, 0.2082, 0.3053], ["O", 0.6256, 0.6849, 0.1836], ["Sc", 0.4898, 0.5482, 0.5244], ["Sc", 0.5308, 0.3868, 0.2394], ["Si", 0.8465, 0.5576, 0.6825], ["O", 0.2891, 0.5354, 0.9312], ["O", 0.17, 0.4026, 0.7849], ["O", 0.2908, 0.1595, 0.3952], ["O", 0.9535, 0.4009, 0.5151], ["Si", 0.3883, 0.2673, 0.9958], ["O", 0.5765, 0.0427, 0.0652], ["O", 0.9317, 0.9699, 0.1434], ["O", 0.0674, 0.6984, 0.9709], ["Sc", 0.4027, 0.7414, 0.7268], ["O", 0.1238, 0.0853, 0.1283], ["O", 0.1666, 0.4726, 0.5458], ["O", 0.2254, 0.5259, 0.155], ["Si", 0.3068, 0.4357, 0.8317], ["O", 0.8651, 0.7603, 0.0796], ["Sc", 0.1253, 0.7931, 0.8333], ["O", 0.252, 0.272, 0.0523], ["O", 0.9912, 0.6176, 0.1816], ["Sc", 0.6587, 0.6542, 0.3432], ["O", 0.5795, 0.9451, 0.8531], ["O", 0.9488, 0.4959, 0.7385], ["O", 0.1394, 0.8658, 0.1467], ["Si", 0.3157, 0.5837, 0.0691], ["Si", 0.369, 0.8098, 0.009], ["Sc", 0.0293, 0.1639, 0.2941], ["Sc", 0.1936, 0.3765, 0.2096], ["O", 0.6556, 0.8303, 0.4302], ["O", 0.4039, 0.9849, 0.7241], ["O", 0.9402, 0.0541, 0.7757], ["Si", 0.6551, 0.79, 0.5674], ["O", 0.3642, 0.6519, 0.5812], ["Si", 0.0642, 0.9579, 0.0954], ["Si", 0.9281, 0.55, 0.2909], ["O", 0.7727, 0.828, 0.6331], ["O", 0.6668, 0.2523, 0.6614], ["O", 0.2083, 0.7284, 0.4011], ["O", 0.1504, 0.6482, 0.7448], ["O", 0.7702, 0.4393, 0.6246], ["O", 0.6268, 0.6582, 0.5367], ["O", 0.4017, 0.1336, 0.9683], ["O", 0.3158, 0.7986, 0.8787], ["Si", 0.0681, 0.4315, 0.4459], ["Sc", 0.1232, 0.7436, 0.2604], ["O", 0.1714, 0.9949, 0.7842], ["O", 0.7613, 0.305, 0.4383], ["O", 0.0598, 0.2812, 0.1391], ["O", 0.2953, 0.718, 0.0865], ["O", 0.4511, 0.5642, 0.0944], ["Si", 0.6362, 0.3813, 0.6724], ["O", 0.5154, 0.6331, 0.7761], ["Sc", 0.5923, 0.1776, 0.5005], ["O", 0.0466, 0.5439, 0.3737], ["Si", 0.558, 0.6564, 0.0672], ["O", 0.6398, 0.5986, 0.9671], ["O", 0.2506, 0.8339, 0.6577], ["Si", 0.8021, 0.3145, 0.2942], ["O", 0.3431, 0.3313, 0.2692], ["O", 0.8373, 0.9636, 0.4313], ["O", 0.3444, 0.4547, 0.6934], ["O", 0.7465, 0.6158, 0.7634], ["O", 0.1105, 0.3269, 0.363], ["Si", 0.1281, 0.1985, 0.0491], ["O", 0.0895, 0.1643, 0.9184], ["O", 0.0538, 0.9484, 0.9516], ["Si", 0.9093, 0.7903, 0.638], ["O", 0.8817, 0.2254, 0.6245], ["Si", 0.8425, 0.3273, 0.5541], ["O", 0.2427, 0.0474, 0.5785], ["O", 0.7362, 0.8983, 0.2321], ["O", 0.9702, 0.8033, 0.7618], ["O", 0.5003, 0.765, 0.0117], ["O", 0.0444, 0.0335, 0.3894], ["Si", 0.8193, 0.8859, 0.1163], ["Si", 0.6622, 0.0122, 0.953], ["Si", 0.3048, 0.162, 0.5368], ["Sc", 0.0572, 0.5455, 0.8551], ["O", 0.5127, 0.2471, 0.355], ["Sc", 0.1997, 0.6899, 0.559], ["O", 0.6903, 0.3444, 0.2251], ["O", 0.8713, 0.1993, 0.2748], ["O", 0.3748, 0.3308, 0.8734], ["O", 0.2313, 0.2692, 0.5945], ["O", 0.8973, 0.6534, 0.5967], ["O", 0.92, 0.5457, 0.9728], ["Si", 0.4388, 0.0552, 0.0752], ["Si", 0.5443, 0.9681, 0.72], ["O", 0.5342, 0.529, 0.3552], ["O", 0.396, 0.1156, 0.1974], ["Si", 0.627, 0.576, 0.8285], ["O", 0.3678, 0.9368, 0.0625], ["O", 0.8972, 0.4174, 0.2709]]}, "run_times": ["r²SCAN and HSE06 on the channel's crystal in our DFT code (8 atoms): 26 s on 16 vCPUs (Intel Xeon).", "melt, quench and vibrations of the glass with PET-MAD, 6 runs (114 atoms): 978 to 2,525 s each on 4 vCPUs (AMD EPYC, Intel Xeon).", "r²SCAN relaxation of the glass in our DFT code, 6 runs (114 atoms): 125 to 663 s each on 16 vCPUs (AMD EPYC, Intel Xeon).", "levels of the glass in our DFT code, once with HSE06 and twice with dielectric-dependent PBE0, 6 runs (114 atoms): 268 to 544 s each on 16 vCPUs (AMD EPYC, Intel Xeon).", "melt and quench of the insulator on the channel with PET-MAD, 10 runs (235 atoms): 844 to 1,925 s each on 16 vCPUs (AMD EPYC, Intel Xeon).", "r²SCAN relaxation of the stack in our DFT code, 10 runs (235 atoms): 101 to 236 s each on 16 vCPUs (AMD EPYC, Intel Xeon)."]}